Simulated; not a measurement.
{"formula": "Y5Au2Si2", "space_group": "Cmce", "property": "electric field gradients and quadrupole couplings", "method": {"name": "r²SCAN", "program": "dft", "known_error": "These runs use's own PAW data, which differ from the ground state's."}, "notes": ["The gradients are for atoms at rest. Vzz is the tensor's principal value of largest size. A coupling is the size of eQVzz/h, for the isotope's tabulated quadrupole moment Q (Stone, IAEA, INDC(NDS)-0833, 2021). A site's number counts its element's sites in the structure's order.", "Spin–orbit coupling is left out, which can move the gradients at and beside Au. In our tests it moved some heavy elements' by next to nothing, and Bi's in Bi₂Se₃ by over half."], "caution": "Some of these results are doubtful; see the notes after them.", "structure": {"cell": {"a": 15.439, "b": 7.502, "c": 7.511}, "sites": [["Y", "4a", 0, 0, 0], ["Y", "16g", 0.1354, 0.1789, 0.3287], ["Au", "8d", 0.2066, 0, 0], ["Si", "8f", 0, 0.1186, 0.6201]], "relaxed_in": "r²SCAN", "starting_structure": "a calculated one from the Alexandria database"}, "values": {"sites": {"Y1": {"Vzz_1e21_V_per_m2": 3.47, "asymmetry": 0.14}, "Y2": {"Vzz_1e21_V_per_m2": 3.19, "asymmetry": 0.49}, "Au": {"Vzz_1e21_V_per_m2": -19.8, "asymmetry": 0.49, "Vzz_axis": "along a (towards a neighbouring Y)", "isotope": "197Au", "quadrupole_coupling_size_MHz": 262, "highest_NQR_line_MHz": 136}, "Si": {"Vzz_1e21_V_per_m2": 3.03, "asymmetry": 0.44}}}, "ground_state": {"method": "r²SCAN", "program": "dft", "energy_above_hull_meV_per_atom": 34, "magnetic_order": "none"}, "notes_on_the_results": {"notes": ["By Löwdin's projections in the DFT code, Au's d orbitals hold 9.57 electrons, and dxy + dx²−y² − (dxz + dyz)/2 − dz² is +0.02, with z along the axis of Vzz. These counts move charge from anions to cations, so they compare only between sites with like neighbours, and to about 0.03 electron. A positive imbalance makes Vzz more positive, but uneven p orbitals, which aren't counted, often outweigh it.", "The gradient at Au is less sure than the known error says. Those of linear gold(I) were 11 to 38% too small, and those of square-planar gold(III) up to 1.9 mm/s off, most of all where the measured one is near zero.", "At Y1, Y2 and Si, a coarser mesh of k-points may change the gradient by up to a quarter, or by 0.04 × 10²¹ V/m² where it is small."]}, "run_times": {"this_property": ["r²SCAN single point with electric field gradients (18 atoms, 560 k-points): 76 s on 4 vCPUs (Intel Xeon).", "r²SCAN single point with electric field gradients on a coarser k-mesh as a check (18 atoms, 200 k-points): 48 s on 4 vCPUs (Intel Xeon).", "r²SCAN single point (18 atoms, 200 k-points): 35 s on 16 vCPUs (Intel Xeon).", "Together these used 18 vCPU-minutes."]}}